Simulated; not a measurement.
{"title": "H• breaking the last Si–Si back bond of (*Si)SiH₃, on Si(110), with one H on each top Si atom (after 2 H₂)", "sort": "a radical's attack on the last back bond", "process": "chemical etching, by neutral molecules or atoms in a vacuum, with no ions, light or solvent", "equation": "(*Si)SiH₃ + H(g) → *Si• + SiH₄(g)", "notation": "A star marks an atom that is bound to the rest of the solid, a dot a dangling bond, and (g) one molecule or atom in the gas.", "surface": "Si(110), with one H on each top Si atom. The surface had already been through (*Si)(*SiH)₂SiH + H₂(g) → (*Si)(*SiH)SiH₂ + *SiH₂. Then came (*Si)(*SiH)SiH₂ + H₂(g) → (*Si)SiH₃ + *SiH₂. Each earlier step gave the lowest such product that a search found, whatever its barrier.", "molecules": ["H, hydrogen atom"], "series": [{"series": "A radical breaks one of a surface atom's bonds (the etchant: H; the atom's end groups: H₃; the atom's bonds to the solid: 1; the atom that the radical attacks: the reacting one; the earlier steps: 2 × H₂; the kind of bond: one to the solid)", "what_changes": "the surface and its site", "here": "Si(110), with one H on each top Si atom; site 1; (*Si)SiH₃; bond to *Si (a back bond)"}, {"series": "A radical breaks one of a surface atom's bonds (the etchant: H; the surface: Si(110), with one H on each top Si atom; the site: 1; the atom's end groups at first: H; the atom that the radical attacks: the reacting one; the kind of bond: one to the solid; the earlier steps' gas: H₂)", "what_changes": "the number of earlier steps on that atom, and where an atom has unlike bonds the one that breaks", "here": "2, (*Si)SiH₃, bond to *Si (a back bond)"}], "method": {"slab": "The slab was cut from the bulk crystal, with 5 atomic layers and an H-capped back. The lowest layer and its H are held. For this record DFT relaxed all but the 24 held atoms of the slab's 88 (Si₆₀H₂₈), in a periodic cell of 11.53 by 10.87 Å at 90° (1.25 nm²) that is 25 Å high. The cell's sides and the held atoms' places were set beforehand, with our DFT code, another plane-wave PAW code.", "dft": "Plane-wave PAW DFT in VASP 6.6.1, with a cutoff of 500 eV, a 2×2 mesh of k-points shifted from Γ by 0.5 and 0.5 of a step, Gaussian smearing of 0.01 eV and a dipole correction. Each gas is one molecule in a box, at the same cutoff. The PAW datasets are VASP's H_GW and Si, whose projectors are applied in real space on slabs. Structures were converged on r²SCAN+rVV10's own forces, to 0.03 eV/Å unless a doubt says otherwise, by our optimiser, in which a learned potential only chooses the next point. Each energy is then a single point from a fresh start, with its total moment held at a whole number. Where a closed shell on a slab had orbitals that polarise easily, or a narrow gap, a start with opposed moments was tried too, and a triplet if that won, if the gap was narrow or, in r²SCAN+rVV10, if one atom had filled and empty levels close together. A molecule with a small gap was tried at other total moments. Other methods began from r²SCAN+rVV10's moments, and on a slab kept an open shell's total. The lowest state is given, and that search can miss a lower one. The values in HSE06-D3(BJ), rev-vdW-DF2 and RPBE are such single points on r²SCAN+rVV10's structures, and not those methods' own minima or saddles. RPBE has no dispersion term, so can put a state that dispersion binds, as it does a large adsorbed molecule, far too high. Short launches in RPBE start each run, seed its spins, and print the charges of r²SCAN+rVV10's orbitals, which they then hold still. Their energies and forces, of which VASP can warn, aren't used. HSE06's exact exchange is on VASP's coarser grid (PRECFOCK = Fast), which by an estimate puts about 1% of such cases off by 0.02 to 0.05 eV, or over 10% of a small value.", "search": "Paths were searched with the potential PET-MAD (PET-MAD-S 1.6, learned from r²SCAN without spin), with D3(BJ) added. From 1 choice of reacting atoms it relaxed 80 poses with the bonds half made, tried to climb from 1 of them to saddles, and drove the bonds from 10 other starts, and found 10 paths, repeats included. One of the lowest paths was then tried in DFT. A lower path, or another reaction altogether, may exist. Any barrier between the gas and the path's start wasn't searched for in DFT. Beside those counts, a second search from 21 new starts, with another learned potential, offered DFT one further path. Paths that begin after some other reaction were refused. The lowest product was also sought by a second search, from new starts.", "zero_point_terms": "They are harmonic, from the vibrations of 9 atoms at and around the reacting bonds, with all the others held. DFT's are from central differences of 0.03 Å, which soften the turning of an X–H, so that a free H₂'s or HF's reads up to about 200i cm⁻¹. "}, "known_errors": ["For five abstractions of H from silanes and germane by H or Br atoms in the gas, whose measured activation energies are 0.03 to 0.22 eV, r²SCAN+rVV10 and HSE06-D3(BJ) gave no barrier, and CCSD(T) on r²SCAN+rVV10's paths was 67% too low, so all missed our mark. The highest step of one atom's removal didn't predict the measured activation energies of eight whole etches of Si and SiO₂, and missed our mark. Three of those, all by halogens or their atoms, had a stage for which no path to a stable product was found, and the other five were off by 0.8 eV on average (about 80%). These checks, and any counts of repeated searches, are from calculations in our DFT code, another code. The quickest 26 of 28 steps that were searched afresh in both codes had the same sort of outcome, though in one a search found only a part of the path. Their r²SCAN+rVV10 barriers and other energies differed by a mean 0.018 eV (under 2%), and by at most 0.05 eV but for two reaction energies (0.13 and 0.28 eV), whose searches probably found different products. The other 2 weren't compared.", "In a random 44 steps with a whole barrier, a harder search from another seed moved that by a mean 0.04 eV (3%), and lowered no highest saddle by over 0.05 eV, but in two it found only a barrier 0.3 or 0.5 eV (5 or 48%) higher. Of eight with a partial or stray path, it lowered one by 1.05 eV (75% of those barriers' mean). Of 11 with no barrier, it gave a saddle in one. ", "Energies are electronic ones, extrapolated to no smearing, with no zero-point, thermal or entropy terms and no spin–orbit coupling. They hold for this slab and coverage, and the slab's size wasn't varied for this case.", "A surface that earlier steps prepared may not be in its lowest form. ", "The earlier steps leave the group in a pit, where its neighbours' new atoms can press on it, and its leaving relieves that strain. "], "doubts": ["Semilocal DFT spreads an unpaired electron too widely, which usually lowers a radical's barriers, and can remove them."], "reacting_bonds": {"mechanism_searched": "The radical binds to the reacting Si atom, and the bond parts. An attack on the bond's other atom is another step.", "site_and_mechanism": "directly", "bonds_to_form": ["Si49–H89"], "bonds_to_break": ["Si49–Si46"]}, "outcome": "No barrier was found along this path. DFT followed it downhill to the reacted state. It starts 0.06 eV below the reactants apart, with the gas's nearest atom 2.9 Å from one of the surface's. The step's largest rise is from the path's end to the products apart.", "values": [{"quantity": "barrier from the path's start to its end", "definition": "No saddle was found, in r²SCAN+rVV10. The other methods didn't test that.", "eV": {"r²SCAN+rVV10": 0.0}}, {"quantity": "largest rise", "definition": "Each method's own largest rise from one state to a later one, between the reactants and the products, among the states that it calculated. In r²SCAN+rVV10 it's from the path's end to the products apart.", "eV": {"r²SCAN+rVV10": 0.23, "HSE06-D3(BJ)": 0.34, "rev-vdW-DF2": 0.25, "RPBE": 0.0}, "agreement": "The slab's 3 methods with dispersion span 0.11 eV, or 48% of r²SCAN+rVV10's value.", "zero_point_term_to_add_eV": {"r²SCAN+rVV10": -0.04}}, {"quantity": "reaction energy", "definition": "The energy of the products apart less that of the reactants apart. It's negative where the step releases energy. The surface after was relaxed from this path's end, and may not be in its lowest form.", "eV": {"r²SCAN+rVV10": -1.99, "HSE06-D3(BJ)": -1.71, "rev-vdW-DF2": -2.05, "RPBE": -2.72}, "agreement": "The slab's 3 methods with dispersion agree on the sign, and span 0.34 eV, or 17% of r²SCAN+rVV10's value. RPBE, without dispersion, has the same sign as r²SCAN+rVV10.", "zero_point_term_to_add_eV": {"r²SCAN+rVV10": 0.13}}, {"quantity": "reaction energy before anything leaves", "definition": "The energy of the path's end less that of the reactants apart.", "eV": {"r²SCAN+rVV10": -2.22, "HSE06-D3(BJ)": -2.05, "rev-vdW-DF2": -2.3, "RPBE": -2.46}, "agreement": "The slab's 3 methods with dispersion agree on the sign, and span 0.25 eV, or 11% of r²SCAN+rVV10's value. RPBE, without dispersion, has the same sign as r²SCAN+rVV10.", "zero_point_term_to_add_eV": {"r²SCAN+rVV10": 0.16}}, {"quantity": "desorption energy of what leaves", "definition": "The energy of the products apart less that of the path's end. It includes the surface's relaxation afterwards, and no barrier to it was searched for.", "eV": {"r²SCAN+rVV10": 0.23, "HSE06-D3(BJ)": 0.34, "rev-vdW-DF2": 0.25, "RPBE": -0.26}, "agreement": "The slab's 3 methods with dispersion agree on the sign, and span 0.11 eV, or 48% of r²SCAN+rVV10's value. RPBE, without dispersion, has the opposite sign to r²SCAN+rVV10.", "zero_point_term_to_add_eV": {"r²SCAN+rVV10": -0.04}}], "notes": ["A separate search over sites and conformers found no product of this equation alone that lies more than 0.05 eV below this path's."], "states": {"about": "All of these are r²SCAN+rVV10's, unless a key names another method. An atom's number is its place in the cell, and a bonded neighbour is any atom within about 1.3 times the sum of the covalent radii, which at a saddle can be a mere contact. Energies count from the surface before the step, with any arriving gas far away. Stiff vibrations are the harmonic ones above 1300 cm⁻¹, of the atoms around the reacting bonds alone. An atom's moment is that within its Voronoi cell. A slab's gap and edges are those of the whole thin slab at its k-points, surface states and underside included, so they aren't the material's own. Those points omit Γ, so they can overstate even the slab's gap, and serve only to compare states. Where a molecule has no bound empty level, its LUMO is a state of its box. The dipole is the whole cell's, and is positive where its positive end is on top. Bader's charges are left out where their basins were doubtful, and on a slab with covalent bonds between like atoms, where their signs can mislead. Hirshfeld's are on another scale, and are usually several times smaller. ", "in_order": [{"state": "the surface before the step", "is": "a minimum", "lengths_Å": {"Si49–Si46": 2.35}, "stiff_vibrations_per_cm": [2232, 2241, 2263], "bonded_neighbours_Å": {"Si46": "Si49 2.35, Si37 2.36, Si39 2.36, Si28 2.39", "Si49": "H87 1.48, H85 1.48, H73 1.48, Si46 2.35"}, "hirshfeld_charges_e": {"Si46": 0.01, "Si49": 0.19}, "gap_eV": {"r²SCAN+rVV10": 2.11, "HSE06-D3(BJ)": 2.54}, "band_edges_from_the_vacuum_eV": {"r²SCAN+rVV10": {"highest_filled": -5.33, "lowest_empty": -3.22}, "HSE06-D3(BJ)": {"highest_filled": -5.56, "lowest_empty": -3.02}}, "dipole_e_Å": -0.02}, {"state": "the arriving gas", "is": "an atom of H", "bonded_neighbours_Å": {"H89": "none"}, "hirshfeld_charges_e": {"H89": 0.0}, "moments_muB": {"molecule": 1.0, "H89": 1.0}}, {"state": "the path's start", "is": "no minimum, but the point from which DFT's free relaxation began, as the potential's search placed it", "energy_eV": -0.06, "lengths_Å": {"Si49–H89": 3.12, "Si49–Si46": 2.37}}, {"state": "the path's end", "is": "a minimum", "energy_eV": -2.22, "lengths_Å": {"Si49–H89": 1.48, "Si49–Si46": 4.46}, "stiff_vibrations_per_cm": [2211, 2222, 2229, 2233], "bonded_neighbours_Å": {"Si46": "Si39 2.33, Si28 2.33, Si37 2.33", "Si49": "H89 1.48, H85 1.48, H73 1.48, H87 1.48", "H89": "Si49 1.48"}, "hirshfeld_charges_e": {"Si46": 0.04, "Si49": 0.27, "H89": -0.07}, "moments_muB": {"cell": 1.0, "Si46": 0.53}, "gap_eV": {"r²SCAN+rVV10": 1.09, "HSE06-D3(BJ)": 1.43}, "dipole_e_Å": 0.0}, {"state": "the surface after the step", "is": "a minimum", "bonded_neighbours_Å": {"Si46": "Si39 2.33, Si28 2.33, Si37 2.33"}, "hirshfeld_charges_e": {"Si46": 0.04}, "moments_muB": {"cell": 1.0, "Si46": 0.55}, "gap_eV": {"r²SCAN+rVV10": 1.1, "HSE06-D3(BJ)": 1.45}, "band_edges_from_the_vacuum_eV": {"r²SCAN+rVV10": {"highest_filled": -4.91, "lowest_empty": -3.81}, "HSE06-D3(BJ)": {"highest_filled": -5.11, "lowest_empty": -3.66}}, "dipole_e_Å": 0.0}, {"state": "the leaving gas", "is": "a molecule of SiH₄", "lengths_Å": {"Si49–H89": 1.48}, "stiff_vibrations_per_cm": [2231, 2241, 2242, 2242], "bonded_neighbours_Å": {"Si49": "H85 1.48, H89 1.48, H87 1.48, H73 1.48", "H89": "Si49 1.48"}, "hirshfeld_charges_e": {"Si49": 0.29, "H89": -0.07}, "homo_lumo_gap_eV": {"r²SCAN+rVV10": 8.73, "HSE06-D3(BJ)": 8.97}}]}, "structures": {"about": "Positions in Å of the reacting groups and the atoms that hold them, with the vacuum along +z. The minima and saddles are r²SCAN+rVV10's. The slab is periodic in its plane, so two bonded atoms may be printed a cell apart.", "the path's start": "Si28 5.76 4.07 11.15; Si37 3.83 1.29 12.97; Si39 7.70 1.30 12.97; Si46 5.76 2.64 13.06; Si49 5.64 2.82 15.42; H73 5.86 1.39 15.72; H85 6.69 3.55 16.16; H87 4.30 3.11 15.97; H89 5.53 2.22 18.48", "the path's end": "Si28 5.77 4.08 11.04; Si37 3.84 1.36 12.97; Si39 7.70 1.34 12.97; Si46 5.78 2.65 12.88; Si49 5.85 2.73 17.34; H73 5.87 2.54 15.87; H85 7.13 3.35 17.77; H87 4.72 3.62 17.70; H89 5.68 1.42 18.02"}, "run_times": ["search for the lowest product with the learned potential PET-MAD and D3(BJ), 3 runs (86 to 89 atoms): 80 to 257 s each on 16 vCPUs (AMD EPYC).", "r²SCAN+rVV10 relaxation in VASP, with the learned potential PET-MAD choosing the steps, 2 runs (84 to 86 atoms): 442 to 458 s each on 16 vCPUs (AMD EPYC, Intel Xeon).", "r²SCAN+rVV10 single point in VASP, after a rough start in RPBE, 12 runs (84 to 89 atoms): 222 to 575 s each on 32 vCPUs (AMD EPYC, Intel Xeon).", "r²SCAN+rVV10 relaxation of a molecule in VASP, with the learned potential PET-MAD choosing the steps, 4 runs (1 to 5 atoms): 75 to 104 s each on 8 vCPUs (AMD EPYC).", "r²SCAN+rVV10 single point of a molecule in VASP, after a rough start in RPBE, 4 runs (1 to 5 atoms): 89 to 146 s each on 8 vCPUs (AMD EPYC, Intel Xeon).", "r²SCAN+rVV10 relaxation in VASP, with the learned potential PET-MAD choosing the steps, 8 runs (84 to 89 atoms): 229 to 3,696 s each on 32 vCPUs (AMD EPYC, Intel Xeon).", "relaxations with the learned potential PET-MAD and D3(BJ) (88 atoms): 116 s on 8 vCPUs (AMD EPYC).", "search for the step's paths with the learned potential PET-MAD and D3(BJ) (89 atoms): 825 s on 16 vCPUs (AMD EPYC).", "starts for a second search with the learned potential PET-MAD and D3(BJ) (89 atoms): 243 s on 8 vCPUs (AMD EPYC).", "searches for saddles and their ends with a learned potential, and not DFT (89 atoms): 11 s on one shared H100.", "single points on a second search's paths with the learned potential PET-MAD and D3(BJ) (89 atoms): 109 s on 4 vCPUs (AMD EPYC).", "r²SCAN+rVV10 search for saddles and their ends in VASP, with the learned potential PET-MAD choosing the steps (89 atoms): 3,861 s on 32 vCPUs (AMD EPYC).", "first guesses at the step's saddles with the learned potential PET-MAD and D3(BJ) (89 atoms): 226 s on 16 vCPUs (AMD EPYC).", "relaxations with a learned potential, and not DFT (84 atoms): 7 s on one shared H100.", "checks of the proposed structures with the learned potential PET-MAD and D3(BJ) (89 atoms): 43 s on 8 vCPUs (AMD EPYC).", "rev-vdW-DF2 single point of a molecule in VASP, after a rough start in RPBE, 2 runs (1 to 5 atoms): 57 to 72 s each on 8 vCPUs (AMD EPYC, Intel Xeon).", "RPBE single point of a molecule in VASP, after a rough start in RPBE, 2 runs (1 to 5 atoms): 32 to 36 s each on 8 vCPUs (Intel Xeon).", "HSE06-D3(BJ) single point of a molecule in VASP, after a rough start in RPBE, 2 runs (1 to 5 atoms): 45 to 55 s each on 8 vCPUs (AMD EPYC, Intel Xeon).", "rev-vdW-DF2 single point in VASP, after a rough start in RPBE (88 atoms): 167 s on 16 vCPUs (Intel Xeon).", "RPBE single point in VASP, after a rough start in RPBE (88 atoms): 132 s on 16 vCPUs (AMD EPYC).", "HSE06-D3(BJ) single point in VASP, after a rough start in RPBE, 3 runs (84 to 89 atoms): 986 to 2,006 s each on 32 vCPUs (AMD EPYC, Intel Xeon).", "rev-vdW-DF2 single point in VASP, after a rough start in RPBE, 2 runs (84 to 89 atoms): 203 to 263 s each on 32 vCPUs (AMD EPYC).", "RPBE single point in VASP, after a rough start in RPBE, 2 runs (84 to 89 atoms): 226 to 245 s each on 32 vCPUs (AMD EPYC, Intel Xeon).", "r²SCAN+rVV10 force constants by finite differences in VASP, 3 runs (84 to 89 atoms): 2,488 to 8,158 s each on 32 vCPUs (AMD EPYC, Intel Xeon).", "r²SCAN+rVV10 force constants by finite differences in VASP, 2 runs (1 to 5 atoms): 307 to 978 s each on 8 vCPUs (AMD EPYC, Intel Xeon)."]}